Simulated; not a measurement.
{"formula": "Hf2Ru5ZnB2", "space_group": "P4/mbm", "property": "optical response and colour of a metal", "method": {"name": "r²SCAN", "program": "dft", "known_error": "In our tests on 21 metals, its reflectance near 633 nm missed the measured one by 4 percentage points in the median, but by 19 to 28 in copper, TiN and AuAl₂, and in an earlier test by 38 in VN."}, "notes": ["The spectrum is that of independent particles, without local fields or spin–orbit coupling. The free electrons' damping isn't calculated, but taken as 0.1 eV. The transitions between bands are smeared by 0.1 eV, and their lifetimes, which would smooth peaks and dips, are left out.", "A reflectance is a flat surface's at normal incidence, and the colour is that of its mirror reflection in daylight. They and ε are means over polarisations. The film is free-standing and has that mean ε, and the sunlight is AM1.5G. The sphere is far smaller than the wavelength, and a value for a range is a mean over photon energy. The dip is the lowest clear local minimum from 390 to 750 nm, and its place is only rough.", "The lowest plasmon is taken as the first energy at which ε₁ rises through zero with an ε₂ under 2, or under 5 if that zero is sharp. The strongest peak of energy loss can lie far higher. Over 8 eV ε₁ often grazes zero, so the plasmon can be many eV wide, and another zero could have counted. Its energy hasn't been tested against measurement."], "structure": {"cell": {"a": 9.263, "c": 3.066}, "sites": [["Hf", "4g", 0.1754, 0.6754, 0], ["Ru", "2c", 0, 0.5, 0.5], ["Ru", "8j", 0.0714, 0.2149, 0.5], ["Zn", "2a", 0, 0, 0], ["B", "4g", 0.3746, 0.8746, 0]], "relaxed_in": "r²SCAN", "starting_structure": "a calculated one from the Alexandria database"}, "values": {"unscreened_plasma_energy_of_free_electrons_eV": 3.6, "least_unscreened_plasma_energy_over_polarisations_eV": 2.92, "polarisation_of_plasmon_and_onset": "along c", "lowest_plasmon_eV": 15.01, "interband_onset_eV": null, "reflectance_percent": {"450 nm": 48, "550 nm": 45, "633 nm": 45, "650 nm": 45}, "permittivity_at_633_nm": {"ε1": 7.8, "ε2": 16}, "dip_in_reflectance": {"wavelength_nm": 660, "reflectance_percent": 44}, "interband_ε2": {"0.5 eV": 59, "0.75 eV": 33, "1 eV": 30, "1.25 eV": 27, "1.5 eV": 21, "2 eV": 16, "3 eV": 21, "5 eV": 11}, "colour_CIELAB": {"L*": 73, "a*": 1, "b*": -3, "C*": 3}, "sunlight_absorbed_by_an_opaque_piece_percent": 46, "daylight_through_a_10_nm_film_percent": 26, "width_of_hyperbolic_range_eV": 0.0, "absorption_of_a_small_sphere_in_water_um2_per_um3": {"400 to 700 nm": 10, "700 to 1350 nm": 6.1}, "mean_interband_ε2_from_800_to_2500_nm": 32}, "ground_state": {"method": "r²SCAN", "program": "dft", "energy_above_hull_meV_per_atom": 0, "magnetic_order": "none"}, "notes_on_the_results": {"notes": ["The free electrons' plasma energy is 3.60 eV (2.9 across c and 4.7 along c). The plasmon is given for light polarised along c, where the crystal conducts best. That polarisation's ε₁ first rises through zero at 1.31 eV, but with an ε₂ of 22 that is too damped to count as a plasmon. The lowest zero that is sharp, or has little loss, is the plasmon at 15.01 eV.", "Up to 8 eV, the mean ε₂ of the transitions between bands has a local peak of 22 at 3.1 eV. For light polarised along c, the ε₂ of the transitions between bands is already over 1 at 0.3 eV, the lowest energy that is looked at, so no onset is given. A clear window, in which it stays under 1 just above the plasmon, is looked for only where the plasmon lies under 5 eV.", "At 633 nm, depending on the polarisation, it reflects 44% across c and 47% along c, a contrast of 3 points.", "The absorption of a small sphere of it in water has no strong, clear peak between 0.5 and 5 eV, but rises to 48 μm² per μm³ by 5 eV. The sphere's plasmon needs ε₁ near −3.5 and a small ε₂.", "From 3.37 eV to 4.51 eV, ε₁ is negative for one polarisation and positive for another, and that is the widest of several such stretches. But to count as hyperbolic it has to be larger in size than ε₂ in both, and no such range is 0.05 eV wide. Within that stretch it comes nearest at 4.16 eV, where ε is 2.5 + 15i across c and −2.6 + 13i along c."]}, "run_times": {"this_property": ["r²SCAN single point with independent-particle optics (20 atoms, 224 k-points, 112-point k-mesh for the optics, 307 bands, k·p interpolation between the k-points): 3.8 min on 4 vCPUs (Intel Xeon)."]}}